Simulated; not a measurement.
{"material": "amorphous Zr₀.₉Sn₀.₁O₂ on 4H-SiC", "family": "amorphous insulators on GaN and silicon carbide", "design": {"channel": "4H-SiC", "host": "Zr", "guest": "Sn", "share": 0.1, "nitrogen": 0}, "what": "band alignment of amorphous Zr₀.₉Sn₀.₁O₂ on 4H-SiC(0001)", "method": "The line-up is the mean of 10 stacks in r²SCAN, and the insulator's edges are the median of 6 vibrating cells in dielectric-dependent PBE0. All were quenched with the learned potential PET-MAD. The channel's edges are HSE06's, with spin–orbit coupling. The code is our DFT code, but for the channel's lattice and spin–orbit shift and the permittivity, which are VASP's. The interfaces are abrupt, with no interlayer. A stack has a gap if r²SCAN gives it over 0.3 eV at its one k-point. The others are averaged in, and the barriers are unsound if they are the majority. The optical permittivity is from r²SCAN in VASP.", "check_against_measurements": {"summary": "Barriers for holes were compared with 18 photoemission values from three groups, mostly of simple oxides on GaN. A change of insulator within one group's values was 0.63 eV off, against 1.03 eV for predicting no change, but among the metal oxides alone it was hardly better than predicting no change. Barriers for electrons failed the same check (1.6 eV off, no better than no change), and oxynitrides, the interface's own dipole and the other properties are unchecked.", "properties": {"barrier for holes": {"bar": "missed, with an error in a change of 0.63 eV, where 0.5 was allowed and predicting no change gives 1.03", "least_change_taken_as_resolved": "0.65 eV"}}, "failed": {"barrier for electrons": "an error in a change of 1.63 eV, against a bar of 0.50 and 1.60 for predicting no change"}}, "known_limit": "Against 12 measured cases on GaN and SiC, ten of this method's conduction edges were within about 0.8 eV, as often high as low. MgO's was about 3 eV too low, and that of an oxide of Al and Ti 1.5 eV too high. So a change in the barrier for electrons between insulators was no better than predicting none.", "caveats": ["By our own rule, a cell is partly crystallised if its cations' strongest Bragg peak is over half a perfect crystal's. Glassy ones have 0.15 to 0.4 of it, and some lie between.", "The hybrid's gaps of these glasses can miss those of real films by about 2 eV either way. Silica's is 9.9 eV against a measured 8.9 (Afanas'ev and Stesmans, 2000), and MgO's barriers on GaN are 2.3 eV for holes and 0.1 for electrons, against a measured 1.2 and 2.8 (Supardan and colleagues, 2019)."], "percent_of_stacks_with_a_gap": 50.0, "channel_gap_ev": 3.137, "values": {"electron_barrier_ev": 0.301, "hole_barrier_ev": 1.714, "insulator_gap_ev": 5.152, "density_g_cm3": 5.399, "optical_permittivity": 4.476}, "standard_errors_of_sampling": {"electron_barrier_ev": 0.204, "hole_barrier_ev": 0.145, "insulator_gap_ev": 0.163, "density_g_cm3": 0.073, "optical_permittivity": 0.036}, "partly_crystallised_but_counted_with_the_rest": {"stacks": "1 of 10", "cells_of_the_glass": "1 of 6"}, "definitions": "The barrier for holes is the channel's valence edge less the insulator's, and that for electrons is the insulator's conduction edge less the channel's. By our own rule, the glass's valence edge passes over one filled level for every 20 anions, which in oxides usually puts it 0.2 to 0.7 eV under the highest, and with nitrogen can put it further. Its conduction edge passes over up to as many empty levels that are spread over fewer than ten atoms.", "run_times": ["r²SCAN and HSE06 on the channel's crystal in our DFT code (8 atoms): 8 s on 16 vCPUs (Intel Xeon).", "melt, quench and vibrations of the glass with PET-MAD, 6 runs (99 atoms): 1,696 to 2,419 s each on 4 vCPUs (AMD EPYC).", "r²SCAN relaxation of the glass in our DFT code, 6 runs (99 atoms): 115 to 508 s each on 16 vCPUs (AMD EPYC, Intel Xeon).", "levels of the glass in our DFT code, once with HSE06 and twice with dielectric-dependent PBE0, 6 runs (99 atoms): 220 to 436 s each on 16 vCPUs (AMD EPYC, Intel Xeon).", "melt and quench of the insulator on the channel with PET-MAD, 10 runs (273 atoms): 1,148 to 1,526 s each on 16 vCPUs (AMD EPYC).", "r²SCAN relaxation of the stack in our DFT code, 10 runs (369 atoms): 301 to 759 s each on 16 vCPUs (Intel Xeon)."]}